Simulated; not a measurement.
{"formula": "YMg2Ru", "space_group": "Cmcm", "property": "Mössbauer parameters", "of": {"nucleus": "99Ru"}, "method": {"name": "r²SCAN", "program": "dft", "known_error": "In our tests its isomer shifts missed 11 measured ones by 0.06 mm/s on average, of a range of 1.9."}, "notes": ["The parameters are for atoms at rest. Velocities are for the γ ray of 89.4 keV. The coupling is eQVzz, for the excited level's tabulated quadrupole moment Q of +231 mb (Stone, IAEA, INDC(NDS)-0833, 2021).", "The isomer shift is against Ru metal, from the density at the nucleus by a straight line that is fitted to the measured shifts of 11 sites. Four of those are complex ions, which we calculated in salts of our own choice. We haven't compared this nucleus's calculated couplings with measured ones."], "values": {"sites": {"Ru": {"isomer_shift_mm_per_s": 0.02, "quadrupole_coupling_mm_per_s": 0.43, "Vzz_1e21_V_per_m2": 5.53, "asymmetry": 0.72, "Vzz_axis": "along b (towards a neighbouring Y)"}}}, "structure": {"cell": {"a": 4.139, "b": 9.828, "c": 8.387}, "sites": [["Y", "4c", 0, 0.0592, 0.25], ["Mg", "8f", 0, 0.3437, 0.0579], ["Ru", "4c", 0, 0.7627, 0.25]], "relaxed_in": "r²SCAN", "starting_structure": "a calculated one from the Alexandria database"}, "ground_state": {"method": "r²SCAN", "program": "dft", "energy_above_hull_meV_per_atom": 47, "magnetic_order": "none"}, "notes_on_the_results": {"notes": ["By Löwdin's projections, Ru's d orbitals hold 8.04 electrons, and dxy + dx²−y² − (dxz + dyz)/2 − dz² is +0.10, with z along the axis of Vzz. These counts move charge from anions to cations, so they compare only between sites with like neighbours, and to about 0.03 electron. A positive imbalance makes Vzz more positive, but uneven p orbitals, which aren't counted, often outweigh it."]}, "run_times": {"this_property": ["r²SCAN single point with electric field gradients, 2 runs (8 atoms): 9 s (1,080 k-points) and 15 s (2,520 k-points) on 16 vCPUs (AMD EPYC).", "r²SCAN single point (8 atoms, 576 k-points): 25 s on 4 vCPUs (AMD EPYC).", "Together these used 8.1 vCPU-minutes."]}}